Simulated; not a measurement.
{"material": "I4₁md NbAs(001) on Fm-3m LaBi(100)", "family": "joints between two conductors", "design": {"substrate": "LaBi", "film": "NbAs", "fit": 1}, "method": "One abrupt interface between two stoichiometric slabs in vacuum, at 0 K, with the film strained to the substrate. Indices are on the axes of each space group's standard setting. Each crystal was relaxed beforehand in r²SCAN+rVV10 in VASP. The learned potential PET-MAD ranked its faces and endings, and with D3 chose the arrangement, and but for magnetic metals and some other magnets set the film's thinning and inner displacements and each slab's far face, which DFT holds as they are. On earlier builds of our DFT code (PAW, 480 eV, dipole correction), r²SCAN+rVV10 first relaxed up to 6 Å on each side of the interface, and the same atoms of each slab alone, for up to three pairs of endings. The reported pair is the one that then had the highest work of separation less the cost of its two cuts, which is the potential's less what the bare slabs gain in DFT. The (001) of NbAs is cut with its metal outermost. Wherever its bare slab's outer plane isn't yet wholly of As, the method starts that slab again with its outer bilayer slid and turned over, so that each Nb lies over an atom of As in the next bilayer, and each As over one of Nb. The film is then joined to the substrate again. PET-MAD, with D3, tries 48 placings of the two relaxed slabs as rigid bodies, and r²SCAN+rVV10 relaxes the best. That cell ends 0.41 J/m² below the first, so it's reported, and its positions from the learned potential are that placing's. In the reported joined cell, NbAs's outer plane is wholly of As. The other bare slab is the search's own, and may not be its lowest.", "check_against_measurements": {"summary": "The works were compared with published values for 30 pairs. The 6 pairs of solid elements, whose values rest on estimated surface energies, were 0.27 J/m² off (root mean square), but the 24 of a metal on a carbide, nitride or boride, mostly measured as liquid drops and then raised by 28% (the median by which the solid metals' calculated surface energies exceed their liquids' measured surface tensions), were 1.3 J/m² too high on average, and their differences hardly beat predicting none (1.15 against 1.26 J/m²). The work functions of 41 faces, nearly all of elements, were 0.31 eV off, and 0.11 eV too low on average. Works between other compounds, and the distance, are unchecked. About a fifth of the library was added after this comparison: most of its magnets, ordered alloys and semimetals, every crystal of over 24 atoms, and those with Pr, Nd or a noble gas.", "properties": {"work of separation": {"bar": "missed, with an error in a change of 1.18 J/m², against a bar of 0.45 and 1.44 for predicting no change", "least_change_taken_as_resolved": "1.45 J/m²"}, "contact potential": {"bar": "missed, with an error in a change of 0.41 eV, against a bar of 0.30 and 0.82 for predicting no change", "least_change_taken_as_resolved": "0.45 eV"}}}, "warnings": ["Nothing tests how far the two crystals would react in time, or whether this interface could be grown. Other faces, endings or oxygen contents can give very different values."], "caution": "Some of these results are doubtful; see the notes after them.", "substrate": {"formula": "LaBi", "space_group": "Fm-3m", "lattice_lengths_A": [6.63, 6.63, 6.63], "face": "(100)", "cells_in_the_ending": 1, "outer_planes_before_relaxing": "LaBi, LaBi at 3.3 Å", "on_the_relaxed_bare_face": "each element's outermost atom lies at a depth of 0.0 Å for Bi and 0.2 Å for La", "bare_work_function_eV": 3.83}, "film": {"formula": "NbAs", "space_group": "I4_1md", "lattice_lengths_A": [3.454, 3.454, 11.718], "face": "(001)", "cells_in_the_ending": 1, "outer_planes_before_relaxing": "Nb, As at 1.0 Å, Nb at 2.9 Å", "on_the_relaxed_bare_face": "each element's outermost atom lies at a depth of 0.0 Å for As and 1.0 Å for Nb", "note": "The lattice lengths are the unstrained crystal's, and the bare levels the strained film's.", "bare_work_function_eV": 4.49}, "fit": "9 cells of NbAs(001) on 5 of LaBi(100), with [100] along [01-3], in 109.9 Å² and 112 atoms; the film is strained by +1.2% and +1.2% in the plane and −1.0% along its normal", "values": {"work_of_separation_J_per_m2": 0.8, "shortest_distance_across_A": 2.98, "contact_potential_eV": 0.66}, "standard_errors": {"contact_potential_eV": 0.07}, "definitions": {"work_of_separation_J_per_m2": "The energy to part the interface into two relaxed slabs, with the film still strained.", "shortest_distance_across_A": "The shortest distance between an atom of the substrate and one of the film.", "contact_potential_eV": "The film's work function less the substrate's, on the bare faces that join.", "standard_errors": "Rough allowances for a field in a slab, charge in r²SCAN's bands or a semimetal's gap on the k-mesh. They aren't statistical, and leave out the method's own error."}, "search": ["the learned potential PET-MAD, with D3's dispersion, relaxed 32 placings, and has a work of separation of 2.26 J/m² for the first joined cell, against its own bare slabs", "LaBi ends, before relaxing and in one cell of its face, in LaBi, LaBi at 3.3 Å", "NbAs ends, before relaxing and in one cell of its face, in Nb, As at 1.0 Å, Nb at 2.9 Å"], "other_endings": [], "bonding": "shortest distance across 2.98 Å (As–Bi, the film's atom first); contacts within 1.17 times their covalent radii and 0.7 Å of both atoms' shortest: As–Bi 0.9 per nm² at 2.98 Å, As–La 10.9 per nm² at 3.02–3.53 Å, Nb–La 0.9 per nm² at 3.45 Å", "structure": {"cell_A": [[4.688, 9.376, 0.0], [-9.376, 4.688, 0.0], [0.0, 0.0, 35.84]], "symbols": "La Bi La Bi La Bi La Bi La Bi La Bi La Bi La Bi La Bi La Bi La Bi La Bi La Bi La Bi La Bi La Bi La Bi La Bi La Bi La Bi As Nb As Nb As Nb As Nb As Nb As Nb As Nb As Nb As Nb As Nb As Nb As Nb As Nb As Nb As Nb As Nb As Nb As Nb As Nb As Nb As Nb As Nb As Nb As Nb As Nb As Nb As Nb As Nb As Nb As Nb As Nb As Nb As Nb As Nb As Nb As Nb", "substrate_atoms": 40, "positions_from_the_learned_potential_A": [[-2.35, 7.05, 6.91], [-0.0, 4.7, 6.77], [-4.69, 4.7, 10.06], [-2.35, 7.04, 10.12], [-2.34, 7.03, 13.42], [-4.69, 4.69, 13.37], [-4.68, 4.68, 16.61], [-2.34, 7.03, 16.77], [-2.35, 11.74, 6.91], [-0.0, 9.39, 6.77], [-4.69, 9.39, 10.06], [-2.35, 11.73, 10.12], [-2.34, 11.72, 13.42], [-4.69, 9.38, 13.37], [-4.68, 9.37, 16.61], [-2.34, 11.71, 16.77], [-7.04, 7.05, 6.91], [-4.69, 4.7, 6.77], [-0.0, 0.01, 10.06], [-7.04, 7.04, 10.12], [-7.03, 7.03, 13.42], [-9.37, 4.69, 13.37], [-4.68, 14.06, 16.61], [-7.03, 7.03, 16.77], [2.34, 7.05, 6.91], [-4.69, 9.39, 6.77], [-0.0, 4.7, 10.06], [2.34, 7.04, 10.12], [2.35, 7.03, 13.42], [0.0, 4.69, 13.37], [0.0, 4.68, 16.61], [2.35, 7.03, 16.77], [-2.35, 2.36, 6.91], [-0.0, 0.02, 6.77], [-0.0, 9.39, 10.06], [-2.35, 2.35, 10.12], [-2.34, 2.34, 13.42], [0.0, 9.38, 13.37], [0.0, 9.37, 16.61], [-2.34, 2.34, 16.77], [0.77, 3.95, 29.07], [-1.57, 3.17, 28.16], [-0.78, 4.73, 26.16], [-0.0, 2.39, 25.21], [-1.57, 3.17, 23.28], [0.78, 3.95, 22.35], [-5.47, 7.07, 19.58], [-4.69, 4.73, 20.56], [2.33, 7.08, 29.07], [-0.01, 6.3, 28.16], [0.78, 7.85, 26.16], [1.56, 5.51, 25.21], [-0.0, 6.29, 23.28], [2.34, 7.07, 22.35], [-7.04, 3.95, 19.58], [1.56, 9.42, 20.56], [-0.79, 0.83, 29.07], [1.56, 9.42, 28.16], [-2.35, 1.6, 26.16], [3.12, 8.64, 25.21], [1.56, 9.42, 23.28], [-0.78, 0.82, 22.35], [0.78, 3.95, 19.58], [-0.0, 6.29, 20.56], [-5.48, 7.08, 29.07], [-7.82, 6.3, 28.16], [-7.04, 7.85, 26.16], [-6.25, 5.51, 25.21], [-7.82, 6.29, 23.28], [-5.47, 7.07, 22.35], [-0.78, 0.82, 19.58], [-1.57, 3.17, 20.56], [-3.92, 10.2, 29.07], [-6.26, 9.42, 28.16], [-5.47, 10.98, 26.16], [-4.69, 8.64, 25.21], [-6.25, 9.42, 23.28], [-3.91, 10.2, 22.35], [-3.91, 10.2, 19.58], [-4.69, 12.54, 20.56], [-7.04, 3.95, 29.07], [-4.7, 12.55, 28.16], [-8.6, 4.73, 26.16], [-3.13, 11.76, 25.21], [-4.69, 12.54, 23.28], [-7.04, 3.95, 22.35], [-2.35, 5.51, 19.58], [-6.25, 9.42, 20.56], [-2.35, 5.51, 29.07], [-4.7, 4.73, 28.16], [-3.91, 6.29, 26.16], [-3.13, 3.95, 25.21], [-4.69, 4.73, 23.28], [-2.35, 5.51, 22.35], [-3.91, 2.39, 19.58], [-7.82, 6.29, 20.56], [-0.79, 8.64, 29.07], [-3.13, 7.86, 28.16], [-2.35, 9.42, 26.16], [-1.57, 7.07, 25.21], [-3.13, 7.86, 23.28], [-0.78, 8.64, 22.35], [2.34, 7.07, 19.58], [-3.13, 7.86, 20.56], [-3.92, 2.39, 29.07], [-1.57, 10.98, 28.16], [-5.47, 3.17, 26.16], [-0.0, 10.2, 25.21], [-1.57, 10.98, 23.28], [-3.91, 2.39, 22.35], [-0.78, 8.64, 19.58], [-1.57, 10.98, 20.56]], "relaxed_positions_A": [[-2.35, 7.05, 6.91], [-0.0, 4.7, 6.77], [-4.69, 4.7, 10.06], [-2.35, 7.04, 10.12], [-2.36, 7.05, 13.42], [-4.69, 4.7, 13.46], [-4.69, 4.7, 16.98], [-2.41, 7.21, 16.7], [-2.35, 11.74, 6.91], [-0.0, 9.39, 6.77], [-4.69, 9.39, 10.06], [-2.35, 11.73, 10.12], [-2.33, 11.72, 13.42], [-4.71, 9.38, 13.39], [-4.8, 9.29, 16.78], [-2.28, 11.57, 16.7], [-7.04, 7.05, 6.91], [-4.69, 4.7, 6.77], [-0.0, 0.01, 10.06], [-7.04, 7.04, 10.12], [-7.04, 7.03, 13.43], [-9.37, 4.69, 13.4], [-4.59, 13.95, 16.81], [-7.2, 6.98, 16.71], [2.34, 7.05, 6.91], [-4.69, 9.39, 6.77], [-0.0, 4.7, 10.06], [2.34, 7.04, 10.12], [2.34, 7.04, 13.36], [-0.01, 4.71, 13.4], [-0.1, 4.82, 16.79], [2.34, 7.04, 16.55], [-2.35, 2.36, 6.91], [-0.0, 0.02, 6.77], [-0.0, 9.39, 10.06], [-2.35, 2.35, 10.12], [-2.34, 2.37, 13.42], [0.01, 9.39, 13.39], [0.11, 9.48, 16.77], [-2.18, 2.41, 16.7], [0.77, 3.95, 28.98], [-1.57, 3.17, 28.07], [-0.78, 4.73, 26.08], [-0.0, 2.38, 25.12], [-1.57, 3.16, 23.18], [0.78, 3.94, 22.29], [-5.46, 7.09, 19.39], [-4.69, 4.73, 20.43], [2.34, 7.07, 28.98], [-0.0, 6.29, 28.07], [0.78, 7.85, 26.08], [1.56, 5.51, 25.12], [-0.01, 6.29, 23.21], [2.34, 7.07, 22.35], [-7.06, 3.96, 19.41], [1.57, 9.42, 20.51], [-0.79, 0.82, 28.98], [1.56, 9.42, 28.07], [-2.35, 1.6, 26.08], [3.12, 8.63, 25.12], [1.56, 9.43, 23.21], [-0.78, 0.83, 22.29], [0.81, 3.96, 19.54], [0.01, 6.29, 20.51], [-5.48, 7.07, 28.98], [-7.82, 6.29, 28.07], [-7.03, 7.85, 26.08], [-6.25, 5.51, 25.12], [-7.8, 6.29, 23.18], [-5.46, 7.08, 22.25], [-0.81, 0.81, 19.54], [-1.59, 3.15, 20.39], [-3.91, 10.2, 28.98], [-6.26, 9.42, 28.07], [-5.47, 10.98, 26.08], [-4.69, 8.63, 25.12], [-6.25, 9.4, 23.21], [-3.9, 10.19, 22.28], [-3.94, 10.24, 19.52], [-4.7, 12.54, 20.52], [-7.04, 3.95, 28.98], [-4.69, 12.54, 28.07], [-8.6, 4.73, 26.08], [-3.13, 11.76, 25.12], [-4.68, 12.54, 23.21], [-7.04, 3.95, 22.25], [-2.32, 5.49, 19.41], [-6.26, 9.42, 20.51], [-2.35, 5.51, 28.98], [-4.69, 4.73, 28.07], [-3.91, 6.29, 26.08], [-3.13, 3.95, 25.12], [-4.69, 4.73, 23.17], [-2.34, 5.51, 22.25], [-3.92, 2.36, 19.4], [-7.79, 6.31, 20.39], [-0.79, 8.64, 28.98], [-3.13, 7.86, 28.07], [-2.35, 9.42, 26.08], [-1.56, 7.07, 25.12], [-3.12, 7.85, 23.18], [-0.79, 8.64, 22.28], [2.35, 7.08, 19.52], [-3.12, 7.84, 20.38], [-3.91, 2.39, 28.98], [-1.57, 10.98, 28.07], [-5.47, 3.16, 26.08], [-0.0, 10.2, 25.12], [-1.57, 10.98, 23.18], [-3.91, 2.38, 22.25], [-0.76, 8.6, 19.52], [-1.57, 10.99, 20.38]], "largest_force_eV_per_A": 0.073}, "notes_on_the_results": {"warnings": ["LaBi has few states at its Fermi level, which its faces, strain or doping can therefore move, and it's calculated without spin–orbit coupling. On this k-mesh its slab shows a gap of 0.13 eV, within which that level is unsure, and the standard errors allow half of it.", "The joined cell has rearranged, moving an atom of Nb in NbAs by 2.1 Å, and another search could end elsewhere.", "Alone, the slab of NbAs has rearranged, moving an atom of Nb by 2.1 Å, much as in the joined cell. Its bare levels are that slab's, and the work is measured against it.", "The new slab is one more start, and not a search of the face's reconstructions, and the second joined cell is one more placing. A lower joined cell would have a higher work, and could have another line-up and dipole. The comparison with measurements had each search's own bare slabs and joined cell, so it doesn't test a work that is found this way."]}, "run_times": ["structure search with the learned potential PET-MAD and D3 (112 atoms): 141 s on 16 vCPUs (AMD EPYC).", "r²SCAN+rVV10 relaxation of a slab in our DFT code, 3 runs (40 to 112 atoms): 48 to 512 s each on 16 vCPUs (AMD EPYC).", "r²SCAN+rVV10 single point of a slab in our DFT code (112 atoms): 338 s on 60 vCPUs (Intel Xeon).", "r²SCAN+rVV10 single point of a slab in our DFT code, 2 runs (40 to 72 atoms): 85 to 102 s each on 16 vCPUs (AMD EPYC, Intel Xeon).", "r²SCAN+rVV10 single point of a slab in our DFT code, 2 runs (112 atoms): 244 to 317 s each on 32 vCPUs (AMD EPYC).", "r²SCAN+rVV10 single point of a slab in our DFT code, 3 runs (40 to 72 atoms): 52 to 168 s each on 16 vCPUs (AMD EPYC, Intel Xeon).", "r²SCAN+rVV10 relaxation of a slab in our DFT code (72 atoms): 233 s on 8 vCPUs (Intel Xeon).", "search of a film's placings with the learned potential PET-MAD and D3 (112 atoms): 39 s on 16 vCPUs (Intel Xeon).", "r²SCAN+rVV10 relaxation of a slab in our DFT code (112 atoms): 245 s on 16 vCPUs (AMD EPYC)."]}